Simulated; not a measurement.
{"formula": "C6H9Cl3O3", "space_group": "P2_1", "property": "Bader charges", "method": {"name": "r²SCAN+rVV10, with Bader's analysis of the density", "program": "our DFT code", "known_error": "In our tests on over 100 crystals, our DFT code's and VASP's mean charges of an element differed by 0.01 e in the median, and by about 0.3 e at most, in perchlorates, where our DFT code's match a calculation with all the electrons."}, "notes": ["Sites are numbered by element in the order of the structure's list, and are given only where an element's atoms differ by 0.05 e or more.", "A Bader charge is not an oxidation state: in a salt it's usually smaller, and in an alloy it also counts how the atoms share the space.", "Our own script averages the atoms' charges, and gives any maximum of the density on a bond between two like atoms of a non-metal or metalloid to those atoms.", "The remaining notes are on the crystal's structure and ground state.", "In a crystal of molecules, the gap in r²SCAN+rVV10 was typically 35 to 45% narrower than by G₀W₀ in our tests."], "values": {"mean_charges_e": {"C": 0.52, "H": 0.11, "O": -1.19, "Cl": -0.18}, "charges_of_unlike_sites_e": {"C1": -0.02, "C2": -0.01, "C3": 0.41, "C4": 1.7, "C5": 0.64, "C6": 0.37, "H1": 0.02, "H2": 0.02, "H3": 0.03, "H4": 0.05, "H5": 0.02, "H6": 0.06, "H7": 0.04, "H8": 0.12, "H9": 0.65, "O1": -1.14, "O2": -1.23, "O3": -1.19}, "mean_basin_volumes_Å3": {"C": 7.3, "H": 6.2, "O": 15.1, "Cl": 28.4}}, "structure": {"cell": {"a": 8.525, "b": 5.595, "c": 10.719, "beta": 110.2}, "sites": [["C", "2a", 0.056, 0, 0.3875], ["C", "2a", 0.0867, 0.5473, 0.8615], ["C", "2a", 0.1051, 0.488, 0.73], ["C", "2a", 0.3164, 0.6048, 0.6437], ["C", "2a", 0.4386, 0.8012, 0.6356], ["C", "2a", 0.4333, 0.361, 0.2237], ["H", "2a", 0.0091, 0.4124, 0.8856], ["H", "2a", 0.0344, 0.9632, 0.4803], ["H", "2a", 0.0267, 0.7209, 0.8575], ["H", "2a", 0.1145, 0.1751, 0.3941], ["H", "2a", 0.1438, 0.8673, 0.3755], ["H", "2a", 0.1663, 0.3154, 0.734], ["H", "2a", 0.2083, 0.5494, 0.9406], ["H", "2a", 0.3697, 0.9673, 0.599], ["H", "2a", 0.4439, 0.3444, 0.4907], ["O", "2a", 0.2207, 0.67, 0.7113], ["O", "2a", 0.311, 0.412, 0.5908], ["O", "2a", 0.4807, 0.2137, 0.4466], ["Cl", "2a", 0.2701, 0.5399, 0.2442], ["Cl", "2a", 0.3438, 0.0929, 0.1401], ["Cl", "2a", 0.4721, 0.0222, 0.8742]], "relaxed_in": "r²SCAN+rVV10", "starting_structure": "a measured one from the Crystallography Open Database"}, "ground_state": {"method": "r²SCAN+rVV10", "program": "our DFT code", "energy_above_hull_meV_per_atom": 253, "magnetic_order": "none"}, "notes_on_the_results": {"notes": ["The basins leave out 4% of the cell, where the density is under 0.001 electrons per bohr³."]}, "run_times": {"this_property": ["Our DFT code, r²SCAN+rVV10 single point with Bader charges (42 atoms, 96 k-points): 36 s on 16 vCPUs (AMD EPYC)."]}}